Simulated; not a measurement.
{"formula": "Ba2(BO3)Br", "space_group": "P-3m1", "property": "point defect", "of": {"defect": "Br on O's site"}, "method": {"name": "DD-RSH-CAM supercell at one k-point, with the atoms held where r²SCAN left them after a search in PBEsol, and corrected for its size", "program": "VASP 6.6.1, with our DFT code for the band gap and the permittivities, and pydefect 0.10.1 for the correction"}, "notes": ["Charges from +1 to −1 were calculated, in a supercell of 56 atoms whose images lie 11.1 Å apart. There, at one mean-value k-point, away from Γ, VASP relaxed 13 defect structures with PBEsol, and then, with r²SCAN, the best at each charge that the defect held. A relaxation stops, often at its first step in the second functional, once it is predicted to gain under 4 meV more in the first or 8 meV in the second, and that gain is counted. One that runs out of steps may have up to 50 meV left. The size correction (after Kumagai and Oba) uses a static permittivity of 7.5 to 9.5 by axis.", "In our tests on nine oxides of Zn, Cd or main-group metals, DD-RSH-CAM's gap was always wider than the measured one, by 0.7 eV on average. So this gap may be too wide, and levels may lie nearer one edge or both than is given.", "The remaining notes are on the crystal's structure and ground state.", "The gap in r²SCAN is typically 20 to 30% too narrow, by our tests."], "caution": "Some of these results are doubtful; see the notes after them.", "structure": {"cell": {"a": 5.527, "c": 11.089}, "sites": [["Ba", "2d", "1/3", "2/3", 0.0733], ["Ba", "2d", "1/3", "2/3", 0.7019], ["B", "2c", 0, 0, 0.1322], ["O", "6i", 0.1449, 0.8551, 0.8681], ["Br", "2d", "1/3", "2/3", 0.3874]], "relaxed_in": "r²SCAN", "starting_structure": "a calculated one from the Open Quantum Materials Database"}, "values": {"host_band_gap_eV": 6.88, "stable_charges": [1, 0, -1], "transition_levels": [{"charges": "+1/0", "above_valence_band_eV": 4.56, "below_conduction_band_eV": 2.32}, {"charges": "0/-1", "above_valence_band_eV": 5.04, "below_conduction_band_eV": 1.84}]}, "ground_state": {"method": "r²SCAN", "program": "our DFT code", "energy_above_hull_meV_per_atom": 0, "magnetic_order": "none"}, "notes_on_the_results": {"notes": ["VASP then ran DD-RSH-CAM on three of the defect's structures and on the perfect cell, with the atoms held. Those are the states that were stable in r²SCAN or might become so, and the hybrid hasn't tested any other charge. The valence-band top is the perfect cell's highest level, moved by r²SCAN's step from its k-point to the true top, and the gap of 6.9 eV is DD-RSH-CAM's by our DFT code. DD-RSH-CAM's share of exact exchange falls from 100% at short range to 32% at long range, which is the inverse of the crystal's electronic permittivity, and is half way between at 0.4 Å.", "As the Fermi level rises through the gap, the defect's charge goes from +1 to 0, then −1. (+1/0) lies 4.56 eV above the valence-band top and 2.32 eV below the conduction-band bottom. (0/−1) lies 5.04 eV above the valence-band top and 1.84 eV below the conduction-band bottom.", "Counting from the valence-band top, the study from r²SCAN's energies, in HSE06's gap of 4.9 eV, has (+1/0) at 2.85 eV; (0/−1) at 3.50 eV. That puts (+1/0) 2.04 eV and (0/−1) 1.39 eV below HSE06's conduction-band bottom.", "At a charge of +1, it has 1 B at 2.49 Å and 3 Ba at 3.33 to 3.35 Å, where O had 1 B at 1.39 Å and 1 Ba at 2.58 Å, and lies 3.1 Å off the site. At a charge of 0, with one unpaired electron and 79% of the atoms' spin on one B and two O, it has 6 Br at 3.56 to 3.66 Å, 6 Ba at 3.63 to 3.88 Å, 2 B at 4.00 to 4.13 Å and 3 O at 4.24 Å, where O had 2 B at 1.39 to 3.24 Å, 1 Ba at 2.58 Å and 3 O at 3.24 to 4.03 Å, and lies 4.4 Å off the site. At a charge of −1, it has 6 Br at 3.55 to 3.67 Å, 6 Ba at 3.65 to 3.86 Å, 2 B at 3.93 to 4.18 Å and 3 O at 4.17 Å, where O had 2 B at 1.39 to 3.24 Å, 1 Ba at 2.58 Å and 3 O at 3.24 to 4.03 Å, and lies 4.5 Å off the site.", "At a charge of −1, DD-RSH-CAM leaves a force of 0.9 eV/Å, net of any in the perfect cell, on an atom, so that state might gain up to some tenths of an eV by relaxing.", "At a charge of +1, 0 and −1 it has moved so far that it is really an interstitial beside a vacancy. Only the nearest neighbours are listed, so longer bonds may be left out."], "on_the_method": {"known_error": "This sort of defect wasn't checked systematically, but donors' levels deeper than 0.1 eV were 0.4 eV from measured ones on average, and anion vacancies' 0.2 eV."}}, "run_times": {"this_property": ["Our DFT code, r²SCAN DFPT permittivity and Born charges with their ground state (14 atoms, 36 k-points, further k-points of its own for the field's response): 12 s on 16 vCPUs (AMD EPYC).", "Our DFT code, RPA@r²SCAN dielectric matrix at one q-point with its ground state (14 atoms, 4 k-points, 1,224 empty bands, 150 eV screening cutoff): 26 s on 16 vCPUs (Intel Xeon).", "Our DFT code, DD-RSH-CAM single point (14 atoms, 36 k-points): 50 s on 16 vCPUs (Intel Xeon).", "Our DFT code, DD-RSH-CAM's screened stand-in single point with band energies (14 atoms, 36 k-points, bands at 1 k-point): 41 s on 16 vCPUs (Intel Xeon).", "Our DFT code, r²SCAN single point (14 atoms, 36 k-points): 6 s on 4 vCPUs (Intel Xeon).", "Our DFT code, HSE06 single point with band energies (14 atoms, 36 k-points, bands at 1 k-point): 27 s on 16 vCPUs (Intel Xeon).", "Our DFT code, r²SCAN single point with band energies (14 atoms, 81 k-points, bands at 4 k-points): 6 s on 4 vCPUs (Intel Xeon).", "Our DFT code, r²SCAN DFPT Γ-point phonons, permittivity and Born charges with their ground state (14 atoms, 36 k-points, further k-points of its own for the field's response): 22 s on 16 vCPUs (AMD EPYC).", "pydefect, finite-size charge corrections, 15 runs: 2 to 3 s each on 4 vCPUs, summing to 33 s.", "Its runs, timed or not, include those on the perfect crystal, and the semilocal search for the defect's structures."]}}